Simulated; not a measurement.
{"series": "Loss of Et from MEtCl2 as a radical, in the gas", "what_changes": "the central atom, M", "about": "These values are gathered from the members' own records, and the series may have further members that aren't given here. A pair of members is compared in the methods that have both. The methods disagree on it if two put it in opposite orders, each by more than any stated margin, and it's otherwise too close to tell if one is within that margin. Signs are counted likewise. A percentage is null where the mean size is within the margin. Agreement between methods doesn't show that they're right.", "quantities": [{"quantity": "the reaction's enthalpy at 298 K, in kJ/mol", "methods_and_checks": [{"for": ["ScEtCl2", "YEtCl2", "LaEtCl2"], "about": "Single points, in Gaussian bases, on PBE0-D3(BJ) structures, with shared vibrational and spin–orbit terms. CCSD(T) is in a triple-zeta basis, with MP2's correction to quadruple zeta. A member may never have been made. The check that follows covers only the members that are marked as within it. On 30 measured transition metals' bond enthalpies (nearly all to F, Cl or methyl, and none of them to Zr or Hf), ωB97M-V is off by a mean of 18 kJ/mol (4.8%), and passes the marks that were set beforehand."}, {"for": ["BEtCl2", "AlEtCl2", "GaEtCl2", "InEtCl2", "PEtCl2", "AsEtCl2", "SbEtCl2", "BiEtCl2"], "about": "Single points, in Gaussian bases, on PBE0-D3(BJ) structures, with shared vibrational and spin–orbit terms. CCSD(T) is in a triple-zeta basis, with MP2's correction to quadruple zeta. A member may never have been made. The check that follows covers only the members that are marked as within it. On 36 measured main-group bond enthalpies (nearly all to H, halogens or alkyls, and none of them to Ga or In), ωB97M-V is off by a mean of 10 kJ/mol (3.1%), and passes the marks that were set beforehand."}], "members": [{"member": "ScEtCl2", "ωB97M-V": 273.8, "PBE0-D3(BJ)": 269.9, "r²SCAN-D4": 264.9, "ωB97M(2)": 279.1, "CCSD(T)": 289.4}, {"member": "YEtCl2", "ωB97M-V": 278.5, "PBE0-D3(BJ)": 264.2, "r²SCAN-D4": 256.1, "ωB97M(2)": 268.2, "CCSD(T)": 274.4}, {"member": "LaEtCl2", "ωB97M-V": 279.2, "PBE0-D3(BJ)": 263.6, "r²SCAN-D4": 251.4, "ωB97M(2)": 269.4, "CCSD(T)": 267.8}, {"member": "BEtCl2", "ωB97M-V": 437.3, "PBE0-D3(BJ)": 415.3, "r²SCAN-D4": 392.1, "ωB97M(2)": 436.2, "CCSD(T)": 426.7}, {"member": "AlEtCl2", "ωB97M-V": 334.4, "PBE0-D3(BJ)": 310.8, "r²SCAN-D4": 296.3, "ωB97M(2)": 330.8, "CCSD(T)": 327.1}, {"member": "GaEtCl2", "ωB97M-V": 296.2, "PBE0-D3(BJ)": 285.5, "r²SCAN-D4": 271.1, "ωB97M(2)": 303.9, "CCSD(T)": 304.8}, {"member": "InEtCl2", "ωB97M-V": 245.8, "PBE0-D3(BJ)": 232.0, "r²SCAN-D4": 216.1, "ωB97M(2)": 249.6, "CCSD(T)": 247.1}, {"member": "PEtCl2", "note": "It's within the check.", "ωB97M-V": 289.6, "PBE0-D3(BJ)": 275.4, "r²SCAN-D4": 256.4, "ωB97M(2)": 293.8, "CCSD(T)": 286.1}, {"member": "AsEtCl2", "note": "It's within the check.", "ωB97M-V": 253.2, "PBE0-D3(BJ)": 247.1, "r²SCAN-D4": 230.3, "ωB97M(2)": 263.3, "CCSD(T)": 257.8}, {"member": "SbEtCl2", "note": "It's within the check.", "ωB97M-V": 234.4, "PBE0-D3(BJ)": 229.0, "r²SCAN-D4": 212.6, "ωB97M(2)": 243.7, "CCSD(T)": 239.8}, {"member": "BiEtCl2", "ωB97M-V": 197.7, "PBE0-D3(BJ)": 195.1, "r²SCAN-D4": 179.8, "ωB97M(2)": 207.0, "CCSD(T)": 205.7}], "agreement": {"margin": 4.0, "all methods": {"on_each_member's_sign": {"agree": 11, "disagree": 0}, "on_each_pair's_order": {"agree": 49, "disagree": 3, "too_close_to_tell": 3}}, "PBE0-D3(BJ) against ωB97M-V": {"on_each_member's_sign": {"agree": 11, "disagree": 0}, "on_each_pair's_order": {"agree": 51, "disagree": 2, "too_close_to_tell": 2}, "mean_difference": -12.0, "mean_absolute_difference_as_percent_of_the_mean_size": 4.2, "mean_absolute_difference_in_changes_between_members_as_percent_of_their_mean_size": 12.5}, "r²SCAN-D4 against ωB97M-V": {"on_each_member's_sign": {"agree": 11, "disagree": 0}, "on_each_pair's_order": {"agree": 49, "disagree": 3, "too_close_to_tell": 3}, "mean_difference": -26.6, "mean_absolute_difference_as_percent_of_the_mean_size": 9.4, "mean_absolute_difference_in_changes_between_members_as_percent_of_their_mean_size": 17.3}, "ωB97M(2) against ωB97M-V": {"on_each_member's_sign": {"agree": 11, "disagree": 0}, "on_each_pair's_order": {"agree": 52, "disagree": 2, "too_close_to_tell": 1}, "mean_difference": 2.26, "mean_absolute_difference_as_percent_of_the_mean_size": 2.4, "mean_absolute_difference_in_changes_between_members_as_percent_of_their_mean_size": 12.9}, "CCSD(T) against ωB97M-V": {"on_each_member's_sign": {"agree": 11, "disagree": 0}, "on_each_pair's_order": {"agree": 51, "disagree": 2, "too_close_to_tell": 2}, "mean_difference": 0.6, "mean_absolute_difference_as_percent_of_the_mean_size": 2.6, "mean_absolute_difference_in_changes_between_members_as_percent_of_their_mean_size": 15.6}}}, {"quantity": "the length of the bond that breaks, in Å", "methods_and_checks": ["Relaxed in PBE0-D3(BJ), in the DFT code. On 33 measured gas-phase bond lengths, PBE0-D3(BJ) is off by a mean of 0.009 Å (0.5%), and passes the marks that were set beforehand."], "members": [{"member": "ScEtCl2", "PBE0-D3(BJ)": 2.119}, {"member": "YEtCl2", "PBE0-D3(BJ)": 2.285}, {"member": "LaEtCl2", "PBE0-D3(BJ)": 2.411}, {"member": "BEtCl2", "PBE0-D3(BJ)": 1.556}, {"member": "AlEtCl2", "PBE0-D3(BJ)": 1.938}, {"member": "GaEtCl2", "PBE0-D3(BJ)": 1.943}, {"member": "InEtCl2", "PBE0-D3(BJ)": 2.145}, {"member": "PEtCl2", "PBE0-D3(BJ)": 1.835}, {"member": "AsEtCl2", "PBE0-D3(BJ)": 1.962}, {"member": "SbEtCl2", "PBE0-D3(BJ)": 2.154}, {"member": "BiEtCl2", "PBE0-D3(BJ)": 2.247}]}]}